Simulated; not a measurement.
{"formula": "Sr2RhO3", "space_group": "Immm", "property": "magnetocrystalline anisotropy and orbital moments", "method": {"name": "r²SCAN with spin–orbit coupling, in the projected form, by second variation, and then self-consistently, without the spins' canting", "program": "dft", "known_error": "Our tests hardly cover such a crystal, and so don't give its error. r²SCAN has no unique form for spins that can tilt. On 60 random magnets with small cells, in the DFT code but with older PAW data and coarser k-meshes, the spin–orbit part in its multicollinear form, which we trust less, differed from the projected form's by a median of 21%, and had the other sign for 6."}, "notes": ["These values belong to the calculated collinear order, which may well not be the real one, and another order would have others.", "With 4d and 5d ions we have set three insulators against measurements, whose sizes are uncertain by a factor of two or three. For SrRu₂O₆ and NaOsO₃ r²SCAN gave the measured easy axis, but a smaller size, by up to about five times, or fifteen with canting left out. For (NH₄)₂ReF₆, with rubidium standing in for its ammonium, it gave about twice the size that a powder's susceptibility suggests, and the other sign.", "The anisotropy is for 0 K, and includes the dipolar energy. We haven't tested the orbital moments against measurements.", "An element's sites are numbered as they come in the structure.", "The remaining notes are on the crystal's structure and ground state.", "r²SCAN can choose the wrong magnetic order, or give one to a crystal that really has none."], "caution": "Some of these results are doubtful; see the notes after them.", "values": {"anisotropy_constant_MJ_per_m3": 1.65, "anisotropy_energy_meV_per_magnetic_atom": 0.92, "easy_axis": "c", "hard_axis": "b", "direction_is_clear_of_the_known_error": null, "orbital_moments_μB": {"spins along c": {"Rh": 0.106, "O1": 0.002}, "spins along a": {"Rh": 0.022, "O1": 0.011}}}, "structure": {"cell": {"a": 3.61, "b": 3.837, "c": 12.987}, "sites": [["Sr", "4i", 0, 0, 0.3511], ["Rh", "2a", 0, 0, 0], ["O", "2d", 0.5, 0, 0.5], ["O", "4i", 0, 0, 0.1609]], "relaxed_in": "r²SCAN", "starting_structure": "a calculated one from the Alexandria database"}, "ground_state": {"method": "r²SCAN", "program": "dft", "energy_above_hull_meV_per_atom": 14, "magnetic_order": "antiferromagnetic"}, "notes_on_the_results": {"notes": ["In the calculated order, spins are parallel out to 3.61 Å, and opposed in half of the Rh–Rh pairs at 3.84 Å and in half at 5.27 Å. The real crystal's pattern can be another.", "These values may be far off, even in sign, since it is an insulator whose Rh has 4 of one spin's d orbitals, and 2 of the other's, over 80% full.", "Spin–orbit coupling is added to the collinear state by second variation, and then self-consistently. In r²SCAN the spin moments within atomic spheres are Rh ±0.45; O1 ±0.27 and 0.00 μB. Without spin–orbit coupling, and on a rough k-mesh, the gap is about 0.3 eV. With the coupling, the narrowest in the self-consistent runs is 0.19 eV.", "The easiest direction comes out as c. Spins along a cost 0.92 meV per magnetic atom more, and along b, the hardest, 5.61. The barrier between the first two is K = 1.65 MJ/m³, to within about 0.25 from the k-points and their smearing. The order has less symmetry than the crystal, and this is for the domain whose spins are reversed by the shortest step along [011] and kept by that along [0 1 −1].", "In meV per magnetic atom, the energy along a less that along c is made of +0.94 from spin–orbit coupling in second variation, −0.02 from making it self-consistent and +0.00 from the dipolar fields between the atoms (without a sample's shape). Half the change in each element's spin–orbit energy is Sr +0.00, Rh +0.97, O +0.00. That splits what two elements cause together equally between them, and would add up to the first part if second order were exact.", "Orbital moments are means over a site's atoms, projected on orthogonalised (Löwdin) atomic orbitals, in second variation, and positive where parallel to the atom's spin.", "The dipolar part is summed over the spin density of the run without spin–orbit coupling. It leaves out each atom's field on itself, taking an atom to be all the points that lie nearest to it.", "In its projected form, r²SCAN sees the spin density only along the direction that is being tested, so a tilt of the spins away from that direction has no exchange field. Symmetry lets the spins cant when they lie along some of these directions. The projected form leaves out the energy of that canting, which can exceed the whole anisotropy, and reverse its sign. Second variation in the multicollinear form, which includes canting but can also give an ion a false anisotropy, above all one of spin ½, would make the whole energy along a less that along c +0.21 meV per magnetic atom, in place of +0.92.", "The finest k-mesh has 1,296 points, with a smearing of 0.05 eV. The directions are compared by their free energies at that smearing. The PAW data and the cutoff, of 594 eV, are the defaults of the DFT code.", "The remaining notes are on the crystal's structure and ground state.", "In its magnetic order, a distortion shifts atoms by up to 0.02 Å, which is averaged out in the structure that is given.", "Without a U, the gap in r²SCAN of a compound with moments on an open d shell can be several times too narrow.", "The ground state leaves out spin–orbit coupling, which is strong on Rh, and can change or remove the moments, and with them the order and any gap."]}, "run_times": {"this_property": ["r²SCAN single point (24 atoms, 48 k-points, spin-polarised): 12 s on 16 vCPUs (Intel Xeon).", "NumPy and SciPy, dipolar sum over the spin density: 8 s on 16 vCPUs (Intel Xeon).", "r²SCAN single point with force-theorem magnetic anisotropy, continued from the converged state, 2 runs (24 atoms, 48 k-points, spin-polarised): 2.8 min (384-point k-mesh for the non-self-consistent bands) and 5.5 min (1,296-point k-mesh for the non-self-consistent bands) on 16 vCPUs (Intel Xeon).", "r²SCAN+SOC single point, 4 runs (24 atoms, 384 k-points, non-collinear): 2.9 to 3.0 min each on 16 vCPUs (Intel Xeon), summing to 12 min.", "r²SCAN single point with force-theorem magnetic anisotropy (24 atoms, 48 k-points, 384-point k-mesh for the non-self-consistent bands, spin-polarised): 2.6 min on 16 vCPUs (Intel Xeon).", "Together these used 6.2 vCPU-hours."]}}